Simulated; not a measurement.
{"formula": "Y8C3NS4", "space_group": "R-3m", "property": "optical response and colour of a metal", "method": {"name": "r²SCAN", "program": "dft", "known_error": "In our tests on 21 metals, its reflectance near 633 nm missed the measured one by 4 percentage points in the median, but by 19 to 28 in copper, TiN and AuAl₂, and in an earlier test by 38 in VN."}, "notes": ["The spectrum is that of independent particles, without local fields or spin–orbit coupling. The free electrons' damping isn't calculated, but taken as 0.1 eV. The transitions between bands are smeared by 0.1 eV, and their lifetimes, which would smooth peaks and dips, are left out.", "A reflectance is a flat surface's at normal incidence, and the colour is that of its mirror reflection in daylight. They and ε are means over polarisations. The film is free-standing and has that mean ε, and the sunlight is AM1.5G. The sphere is far smaller than the wavelength, and a value for a range is a mean over photon energy. The dip is the lowest clear local minimum from 390 to 750 nm, and its place is only rough.", "The lowest plasmon is taken as the first energy at which ε₁ rises through zero with an ε₂ under 2, or under 5 if that zero is sharp. The strongest peak of energy loss can lie far higher."], "values": {"unscreened_plasma_energy_of_free_electrons_eV": 3.12, "least_unscreened_plasma_energy_over_polarisations_eV": 2.96, "polarisation_of_plasmon_and_onset": "none, as they are those of the mean ε", "lowest_plasmon_eV": 1.02, "interband_onset_eV": null, "width_of_clear_window_above_plasmon_eV": 0.36, "reflectance_percent": {"450 nm": 27, "550 nm": 28, "633 nm": 28, "650 nm": 28}, "permittivity_at_633_nm": {"ε1": 7.7, "ε2": 5.5}, "dip_in_reflectance": {"wavelength_nm": 390, "reflectance_percent": 22}, "interband_ε2": {"0.5 eV": 0.4, "0.75 eV": 0.12, "1 eV": 0.05, "1.25 eV": 0.3, "1.5 eV": 1.9, "2 eV": 5.5, "3 eV": 4.6, "5 eV": 6.7}, "colour_CIELAB": {"L*": 60, "a*": -1, "b*": 2, "C*": 2}, "sunlight_absorbed_by_an_opaque_piece_percent": 69, "daylight_through_a_10_nm_film_percent": 54, "width_of_hyperbolic_range_eV": 0.0, "absorption_of_a_small_sphere_in_water_um2_per_um3": {"400 to 700 nm": 12, "700 to 1350 nm": 5.5}, "mean_interband_ε2_from_800_to_2500_nm": 0.45}, "structure": {"cell": {"a": 7.39, "c": 18.93}, "sites": [["Y", "6c", 0, 0, 0.2381], ["Y", "18h", 0.1661, 0.8339, 0.0963], ["C", "9d", 0.5, 0, 0.5], ["N", "3b", 0, 0, 0.5], ["S", "3a", 0, 0, 0], ["S", "9e", 0.5, 0, 0]], "relaxed_in": "r²SCAN", "starting_structure": "a calculated one from the Alexandria database"}, "ground_state": {"method": "r²SCAN", "program": "dft", "energy_above_hull_meV_per_atom": 0, "magnetic_order": "none"}, "notes_on_the_results": {"notes": ["The free electrons' plasma energy is 3.12 eV (3.2 across c and 3.0 along c). With the transitions between bands, the lowest plasmon lies at 1.02 eV, where the mean ε₁ rises through zero and ε₂, with the free electrons' part, is 0.97. By axis, the lowest plasmons are: 1.03 eV across c and 0.98 eV along c.", "Up to 8 eV, the mean ε₂ of the transitions between bands has local peaks of 6.0 at 2.6 eV and 8.3 at 7.2 eV. It is already over 1 at 0.3 eV, the lowest energy that is looked at, so no onset is given. But it falls under 1 higher up. Counting only energies below 5 eV, it stays there longest from 0.39 eV, and that stretch ends at 1.37 eV. It stays under 1 from the plasmon up to 1.37 eV, which is a clear window of 0.36 eV.", "Between 0.5 and 5 eV, a small sphere of it in water absorbs with its most prominent peak at 0.90 eV, where its cross-section for each volume is 53 μm² per μm³ and ε is −3.5 + 1.5i for the polarisation that absorbs most. The sphere's plasmon needs ε₁ near −3.5 and a small ε₂.", "From 7.38 eV to 7.79 eV, ε₁ is negative for one polarisation and positive for another, and that is the widest of several such stretches. But to count as hyperbolic it has to be larger in size than ε₂ in both, and no such range is 0.05 eV wide. Within that stretch it comes nearest at 7.63 eV, where ε is −0.34 + 7.2i across c and 0.39 + 8.0i along c."]}, "run_times": {"this_property": ["r²SCAN single point with independent-particle optics (16 atoms, 6×6×6 k-mesh, 194 bands, k·p interpolation between the k-points): 1.9 min on 4 vCPUs (AMD EPYC)."]}}